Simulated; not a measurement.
{"material": "amorphous SiO₂/largely crystalline HfO₂ with an oxide layer of Pm, at 3.6×10¹⁴ cations/cm²", "family": "thinner and thicker dipole layers between amorphous silica and largely crystalline hafnia", "design": {"dopant": "Pm", "codopant": null, "share": 50, "cations": 4}, "added_cations_1e14_per_cm2": {"Pm": 3.63}, "method": "Learned potentials made this structure. NEP89 quenched the two films, and PET-MAD relaxed them, and then, with every mass set to 25 u, melted the middle of the stack at 5000 K, held it at 3200 K for 4.5 ps, cooled it to 1400 K in 9 ps and then to 100 K, and relaxed it. r²SCAN in our DFT code at 500 eV (PAW, Γ point, dipole correction) then relaxed it for up to 12 steps, towards 0.12 eV/Å. Atoms tagged 0 stayed where the potentials put them, and those tagged 2 moved as one body. The undoped stacks' and crystalline oxides' values were calculated beforehand in our DFT code, with the same PAW files. A threshold shift is the vacuum step of a blank, which is the same stack with a layer of HfO₂, less this stack's. The learned potential is poor for open 4f shells, so it melted La in place of Pm, and only the DFT relaxation tells the two apart. There Pm is trivalent, with its 4f electrons held in the core, so their levels are left out of the gap. The blank's layer has as many cations as this one. What HSE06 adds to the blank is taken from a blank with eight. No cell was tested for whether bonds still join the silica to the hafnia.", "check_against_measurements": "At this dose the method failed its check. With La, Al and Y, mean shifts from the blank were 0.165 V off, where predicting no shift gives 0.166, though the three came out in the measured order. From the stack with no layer, which wasn't the check's zero, they were 0.05 V off. The measured values were interpolated or scaled from other doses, and the other elements and quantities are unchecked at this one. No measured shift was compared for Pm.", "limits": "There is no silicon channel, gate metal or fixed charge, and the layer was put at the interface by hand. The potentials have no explicit long-range electrostatics. PET-MAD's energies favour large dipoles more than r²SCAN's do, so it probably exaggerates differences between layers. The slab's free faces can set its gap. The melt's height is fixed by an assumed volume for each oxide, which the added thickness mostly repeats.", "note": "This is one small glass. Its step scatters from glass to glass by 0.6 to 1.2 V, depending on the layer, so only the mean of many is a prediction. A state's shares are as our DFT code divides it among the atoms, and another division would give other shares.", "caution": "Some of these results are doubtful; see the notes after them.", "zero_of_the_shifts": "The blank only adds HfO₂ to HfO₂, which should shift nothing, yet its vacuum step lies 0.21 ± 0.05 V from that of the stack with no layer, for an unknown cause. So the zero of these shifts is unsure by about that much, and those from the blank were mostly more negative than the measured ones.", "threshold_shift_of_all_cells_V": {"mean": -0.421, "standard_error": 0.082, "cells": 128, "mean_from_the_stack_with_no_layer": -0.207}, "r2SCAN": {"vacuum_step_hafnia_less_silica_eV": -2.033, "slab_gap_eV": 3.608, "highest_filled_state_shares": {"Si": 0.01, "O": 0.94, "Hf": 0.03, "Pm": 0.01}, "lowest_empty_state_shares": {"Si": 0.0, "O": 0.43, "Hf": 0.57, "Pm": 0.0}, "threshold_shift_V": 0.773, "largest_force_left_eV_per_angstrom": 0.437, "dopants": {"Pm": {"effective_coordination_number": 5.51, "oxygen_bond_angstrom": 2.401, "share_of_its_oxygens_on_Si": 0.47, "share_of_its_oxygens_on_Hf": 0.58}}, "Si_O_Si_bridges": 43, "oxygens_on_one_Si": 10, "O_O_bonds": 0}, "structure_from_the_learned_potentials": {"cell_angstrom": [10.5, 10.5, 28.0], "elements": "Si O Si O O O O O O Si O O O O Si Si O Si O Si O O O O Si O Si Si O O Si O O Si Si Si O O O Si O Si O O O Si Si Si Si O O O O O O O O O O O Si Si O O Si O O Si O O O O O O O Hf Hf O O Hf O O O Hf O O Hf O Hf O O Hf O Hf O O Hf Hf O O Hf O O Hf O O O O Hf Hf Hf O O O O O Hf O Hf O O O O O O O O Hf Hf O O O Hf Hf Hf O O O O O O Hf Hf O Pm Pm O O Pm O O Pm O O", "tags": "0001010000110101000111100111100111110110010100100001100100011101111000111121211111212121212121111122121121212222111221222221121112212212122212221111111111", "positions_angstrom": [[9.522, 5.212, 6.491], [1.116, 10.161, 7.701], [8.882, 2.516, 6.484], [0.519, 10.406, 12.155], [2.77, 6.05, 5.658], [8.305, 3.602, 12.623], [8.828, 3.955, 5.707], [6.67, 3.954, 9.057], [2.35, 8.626, 5.776], [1.227, 9.735, 6.112], [6.835, 6.852, 16.758], [3.959, 6.762, 12.669], [7.623, 1.512, 6.217], [4.52, 8.134, 10.277], [9.323, 7.994, 6.43], [3.267, 4.619, 9.269], [2.025, 3.406, 5.396], [4.542, 7.228, 8.941], [2.175, 1.933, 7.446], [0.128, 1.26, 13.01], [7.975, 1.612, 10.18], [0.108, 1.188, 9.282], [3.249, 2.18, 12.049], [5.944, 7.46, 8.123], [6.15, 8.318, 6.743], [5.321, 8.945, 12.75], [10.168, 6.777, 12.042], [10.083, 8.297, 9.516], [2.818, 0.877, 9.749], [8.635, 5.38, 7.858], [1.447, 2.0, 5.989], [7.806, 8.6, 14.791], [5.441, 1.714, 10.818], [4.198, 8.148, 11.878], [9.62, 3.847, 11.702], [3.792, 1.967, 10.56], [1.71, 0.561, 5.268], [3.987, 3.202, 9.574], [2.951, 9.293, 11.902], [3.375, 7.465, 6.226], [9.518, 6.581, 5.648], [8.098, 2.664, 13.939], [7.717, 8.217, 6.323], [4.45, 5.72, 9.457], [3.365, 7.484, 7.852], [2.111, 4.739, 6.372], [9.292, 7.952, 14.686], [8.258, 4.146, 8.834], [6.875, 0.624, 7.383], [3.033, 4.495, 7.668], [9.944, 7.774, 7.936], [6.562, 2.147, 14.178], [0.141, 2.596, 12.033], [5.924, 9.937, 6.835], [8.842, 2.826, 8.082], [9.239, 9.582, 10.076], [4.935, 7.755, 5.771], [0.576, 4.932, 6.87], [10.242, 9.147, 5.742], [1.093, 8.759, 10.024], [9.057, 0.572, 9.419], [6.503, 2.287, 9.685], [5.98, 1.523, 8.375], [9.635, 7.092, 10.539], [1.37, 9.108, 11.605], [9.109, 4.185, 10.218], [9.189, 7.142, 13.27], [1.67, 0.915, 8.599], [10.326, 1.927, 6.112], [8.086, 10.448, 8.228], [2.133, 4.837, 10.358], [0.981, 7.69, 12.339], [5.608, 10.006, 15.403], [3.007, 9.64, 14.687], [1.434, 4.782, 22.727], [2.549, 4.337, 16.177], [8.439, 6.228, 21.197], [9.893, 5.092, 17.377], [1.407, 0.951, 19.151], [10.1, 7.13, 17.972], [1.495, 4.681, 14.611], [1.189, 6.05, 19.075], [6.682, 2.392, 20.721], [7.056, 2.427, 18.625], [1.427, 2.339, 22.664], [6.473, 9.468, 18.022], [3.183, 3.635, 22.303], [2.959, 0.779, 16.915], [6.684, 3.642, 22.307], [3.94, 8.678, 17.439], [4.937, 10.033, 22.724], [10.293, 10.262, 18.594], [10.181, 7.634, 20.706], [3.022, 7.295, 18.411], [9.002, 8.826, 17.928], [10.42, 9.104, 14.917], [4.895, 10.384, 17.216], [5.671, 3.358, 15.723], [6.687, 10.362, 20.91], [8.44, 10.04, 22.721], [1.459, 10.362, 15.571], [3.187, 5.106, 20.912], [8.435, 6.514, 19.072], [6.703, 7.598, 18.563], [10.184, 10.361, 20.9], [10.366, 0.546, 16.836], [3.182, 2.385, 20.716], [8.522, 3.45, 15.289], [4.937, 0.976, 21.201], [10.187, 8.888, 22.29], [1.435, 0.973, 21.189], [10.176, 2.388, 20.71], [1.124, 8.554, 18.14], [6.42, 5.084, 14.978], [6.749, 4.076, 17.409], [8.435, 2.346, 22.673], [4.937, 6.224, 21.2], [1.189, 1.306, 14.234], [3.188, 8.887, 22.294], [6.697, 7.64, 20.715], [3.19, 7.633, 20.711], [3.189, 10.358, 20.903], [4.931, 4.785, 22.732], [4.128, 3.286, 17.255], [2.983, 6.12, 16.835], [1.436, 7.592, 22.659], [4.889, 1.209, 19.009], [3.045, 2.073, 18.473], [10.478, 4.091, 18.931], [8.447, 7.596, 22.672], [6.686, 5.112, 20.918], [9.462, 6.883, 15.916], [8.435, 0.98, 21.195], [1.436, 6.219, 21.193], [8.018, 5.201, 16.289], [4.93, 2.342, 22.677], [8.475, 0.885, 19.02], [4.942, 7.592, 22.67], [8.436, 4.79, 22.728], [10.186, 5.106, 20.907], [4.924, 6.664, 19.072], [6.692, 8.89, 22.3], [10.182, 3.636, 22.299], [1.438, 10.033, 22.714], [8.048, 10.457, 16.109], [2.616, 4.603, 12.688], [3.942, 3.68, 14.76], [1.56, 3.4, 17.86], [5.554, 7.589, 14.789], [10.466, 5.177, 12.163], [8.658, 3.475, 18.971], [4.403, 0.473, 13.504], [6.42, 1.571, 16.869], [9.099, 1.32, 13.704]]}, "structure_after_r2SCAN": {"cell_angstrom": [10.5, 10.5, 28.0], "elements": "Si O Si O O O O O O Si O O O O Si Si O Si O Si O O O O Si O Si Si O O Si O O Si Si Si O O O Si O Si O O O Si Si Si Si O O O O O O O O O O O Si Si O O Si O O Si O O O O O O O Hf Hf O O Hf O O O Hf O O Hf O Hf O O Hf O Hf O O Hf Hf O O Hf O O Hf O O O O Hf Hf Hf O O O O O Hf O Hf O O O O O O O O Hf Hf O O O Hf Hf Hf O O O O O O Hf Hf O Pm Pm O O Pm O O Pm O O", "tags": "0001010000110101000111100111100111110110010100100001100100011101111000111121211111212121212121111122121121212222111221222221121112212212122212221111111111", "positions_angstrom": [[9.522, 5.212, 6.491], [1.116, 10.161, 7.701], [8.882, 2.516, 6.484], [0.44, 10.464, 12.137], [2.77, 6.05, 5.658], [8.326, 3.786, 12.638], [8.828, 3.955, 5.707], [6.67, 3.954, 9.057], [2.35, 8.626, 5.776], [1.227, 9.735, 6.112], [6.68, 6.999, 16.608], [3.871, 6.802, 12.594], [7.623, 1.512, 6.217], [4.443, 8.182, 10.222], [9.323, 7.994, 6.43], [3.287, 4.64, 9.249], [2.025, 3.406, 5.396], [4.542, 7.228, 8.941], [2.175, 1.933, 7.446], [-0.001, 1.318, 12.986], [7.958, 1.614, 10.182], [0.1, 1.189, 9.267], [3.262, 2.292, 12.051], [5.944, 7.46, 8.123], [6.15, 8.318, 6.743], [5.309, 8.936, 12.615], [10.157, 6.815, 11.977], [10.075, 8.33, 9.496], [2.804, 0.916, 9.766], [8.635, 5.38, 7.858], [1.447, 2.0, 5.989], [7.701, 8.755, 14.536], [5.414, 1.702, 10.811], [4.118, 8.183, 11.809], [9.629, 3.921, 11.686], [3.77, 2.022, 10.556], [1.71, 0.561, 5.268], [4.014, 3.23, 9.56], [2.907, 9.353, 11.875], [3.375, 7.465, 6.226], [9.518, 6.581, 5.648], [7.963, 2.773, 13.851], [7.717, 8.217, 6.323], [4.478, 5.724, 9.464], [3.365, 7.484, 7.852], [2.111, 4.739, 6.372], [9.162, 8.056, 14.503], [8.258, 4.146, 8.834], [6.875, 0.624, 7.383], [3.033, 4.495, 7.668], [9.944, 7.774, 7.936], [6.364, 2.361, 13.859], [0.07, 2.618, 11.98], [5.924, 9.937, 6.835], [8.842, 2.826, 8.082], [9.218, 9.595, 10.081], [4.935, 7.755, 5.771], [0.576, 4.932, 6.87], [10.242, 9.147, 5.742], [1.075, 8.817, 10.012], [9.05, 0.583, 9.418], [6.493, 2.29, 9.684], [5.98, 1.523, 8.375], [9.638, 7.101, 10.475], [1.313, 9.182, 11.594], [9.105, 4.206, 10.204], [9.105, 7.168, 13.141], [1.67, 0.915, 8.599], [10.326, 1.927, 6.112], [8.086, 10.448, 8.228], [2.131, 4.865, 10.304], [0.939, 7.754, 12.318], [5.606, 10.184, 15.094], [2.994, 10.005, 14.554], [1.294, 5.084, 22.43], [2.452, 4.557, 15.902], [8.299, 6.529, 20.9], [10.028, 5.366, 17.058], [1.196, 1.243, 18.88], [10.031, 7.395, 17.68], [1.332, 4.639, 14.393], [1.092, 6.394, 18.815], [6.542, 2.694, 20.424], [6.849, 2.603, 18.281], [1.287, 2.641, 22.367], [6.338, 9.771, 17.678], [3.042, 3.937, 22.006], [2.727, 0.8, 16.853], [6.544, 3.944, 22.01], [3.9, 8.845, 17.112], [4.797, 10.335, 22.426], [10.111, 10.53, 18.323], [10.04, 7.936, 20.409], [2.972, 7.523, 18.128], [8.779, 9.034, 17.785], [10.335, 9.146, 14.754], [4.731, 10.597, 16.798], [5.585, 3.636, 15.386], [6.547, 10.663, 20.613], [8.3, 10.341, 22.424], [1.355, 10.387, 15.481], [3.047, 5.408, 20.614], [8.33, 6.642, 18.725], [6.635, 7.928, 18.283], [10.043, 10.663, 20.603], [10.11, 0.737, 16.566], [3.042, 2.686, 20.418], [8.191, 3.458, 15.316], [4.797, 1.278, 20.904], [10.047, 9.19, 21.992], [1.294, 1.275, 20.892], [10.035, 2.69, 20.412], [0.973, 8.896, 17.679], [6.534, 5.335, 14.813], [6.288, 4.279, 17.252], [8.295, 2.648, 22.376], [4.797, 6.526, 20.903], [0.988, 1.392, 14.238], [3.048, 9.189, 21.996], [6.557, 7.942, 20.418], [3.05, 7.935, 20.414], [3.049, 10.659, 20.606], [4.791, 5.087, 22.434], [3.88, 3.195, 16.683], [2.821, 6.347, 16.59], [1.296, 7.893, 22.362], [4.796, 1.507, 18.713], [2.897, 2.248, 18.194], [10.355, 4.323, 18.638], [8.306, 7.898, 22.375], [6.546, 5.414, 20.621], [9.208, 7.058, 15.784], [8.294, 1.282, 20.898], [1.296, 6.521, 20.896], [7.937, 5.254, 16.44], [4.79, 2.644, 22.38], [8.338, 1.191, 18.766], [4.802, 7.894, 22.373], [8.296, 5.092, 22.431], [10.045, 5.408, 20.61], [4.823, 6.93, 18.812], [6.552, 9.191, 22.002], [10.042, 3.938, 22.002], [1.298, 10.335, 22.417], [7.894, 10.564, 15.906], [2.595, 4.707, 12.559], [3.97, 4.38, 14.474], [1.522, 3.693, 17.712], [5.679, 7.554, 14.544], [10.524, 5.234, 12.086], [8.508, 3.806, 18.235], [4.53, 0.475, 13.233], [6.307, 1.745, 16.548], [8.921, 1.404, 13.627]]}, "notes_on_the_results": {"known_limit": "Where our DFT code holds a lanthanide's 4f shell in the core, it uses pslibrary's PAW files with an added f projector. That projector was set by agreement with VASP, so a repeat in VASP isn't wholly independent. "}, "run_times": ["melt and quench of 2 cells with the learned potential PET-MAD, 64 runs (154 atoms): 2,827 to 5,290 s each on 4 vCPUs (AMD EPYC).", "r²SCAN relaxation in our DFT code, 128 runs (154 atoms): 116 to 854 s each on 16 vCPUs (AMD EPYC, Intel Xeon).", "HSE06 single point in our DFT code, 4 runs (154 atoms): 492 to 603 s each on 16 vCPUs (AMD EPYC)."]}